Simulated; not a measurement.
{"formula": "LiBaScTe3", "space_group": "Cmcm", "property": "refractive index and optical absorption", "method": {"name": "r²SCAN+rVV10 by independent particles, moved to HSE06's gap, without excitons, local fields, phonons or spin–orbit coupling", "program": "dft", "known_error": "In our tests on 54 crystals with direct gaps over 1.2 eV, it missed the refractive index measured below the gap by 3% on average, while Abbe numbers were about a quarter too high, and absorption near the edge was often only half the measured."}, "notes": ["If p, d or f levels of Te form a band edge, spin–orbit coupling mixes them, which can brighten a weak or forbidden transition, though not one that parity forbids, and can shrink the spread between polarisations.", "The onsets share the error of HSE06's gap. In our tests on 150 semiconductors to which it gave 1 to 4 eV, HSE06 missed the measured gap by 0.3 eV on average, and was up to about 1 eV too narrow in ionic ones.", "Coordinates of k are in the reciprocal axes of the conventional cell.", "The remaining notes are on the crystal's structure and ground state.", "Without spin–orbit coupling, a narrow gap in r²SCAN+rVV10 of a compound of Sb, Te, Hg or Tl can be too wide as well as too narrow.", "With spin–orbit coupling a gap in r²SCAN+rVV10 is usually too narrow, so it needn't be nearer the real one than the gap without."], "caution": "Some of these results are doubtful; see the notes after them.", "structure": {"cell": {"a": 4.421, "b": 14.696, "c": 11.033}, "sites": [["Li", "4c", 0, 0.4703, 0.25], ["Ba", "4c", 0, 0.751, 0.25], ["Sc", "4a", 0, 0, 0], ["Te", "4c", 0, 0.0699, 0.25], ["Te", "8f", 0, 0.3675, 0.0486]], "relaxed_in": "r²SCAN+rVV10", "starting_structure": "a calculated one from the Alexandria database"}, "values": {"refractive_index_at_long_wavelengths": 2.8, "electronic_permittivity": 7.81, "refractive_index_at_589_nm": 3.32, "refractive_index_at_589_nm_by_polarisation": {"along a": 3.4, "along b": 3.15, "along c": 3.44}, "birefringence_at_long_wavelengths": 0.135, "birefringence_at_589_nm": 0.287, "abbe_number": null, "onset_of_direct_absorption_at_1_per_μm_eV": 1.82, "onset_above_band_gap_eV": 0.55, "onset_of_direct_absorption_at_10_per_μm_eV": 2.41, "direct_absorption_at_589_nm_per_μm": 4.7, "efficiency_of_an_ideal_solar_cell_0.5_μm_thick_by_direct_absorption_percent": 17.7}, "ground_state": {"method": "r²SCAN+rVV10", "program": "dft", "energy_above_hull_meV_per_atom": 11, "magnetic_order": "none"}, "notes_on_the_results": {"notes": ["Every transition is moved up by 0.40 eV, which makes the least direct gap 1.51 eV, as in HSE06. The band gap in HSE06 is 1.27 eV, and without phonons nothing is absorbed between the two.", "The transition across r²SCAN+rVV10's least direct gap, at the zone-boundary point k = (0, 1, 0), is weak: its Kane energy 2|p|²/m is 0.06 eV, as a mean over polarisations (0.00 along a, 0.00 along b and 0.18 along c). The first transition at that point whose mean Kane energy is 1 eV or more lies 1.09 eV higher.", "Direct absorption that is under 1 per μm, but can still matter in a thick piece, begins at the least direct gap of 1.51 eV.", "Some polarisation reaches 1 per μm at 1.81 eV, and at 2.11 eV all of them do, a spread of 0.30 eV. By axis, it is first reached at 1.81 eV along a, 1.88 eV along b and 2.11 eV along c.", "Up to 9 eV, the mean ε₂, smoothed by 0.1 eV, has peaks of 8.8 at 3.7 eV and 10 at 5.5 eV.", "Light of 589 nm lies above the direct gap, so the index there is the real part of a complex one, which we haven't tested and which can change fast with the wavelength. The mean index rises by 0.2924 from 656 to 486 nm, for an Abbe number of 8.0, which doesn't count, since the crystal absorbs at or near those wavelengths.", "Sunlight (AM1.5G) offers 36.6 mA/cm² above the band gap of 1.27 eV, of which a film 500 nm thick on a mirror, with no reflection at its front, absorbs 20.1 by direct transitions. With only the radiative loss of a perfect absorber with that gap, a film's efficiency would be 17.7%.", "Spin–orbit coupling, which is left out, narrows the least direct gap by 0.16 eV, and may move the onsets by as much. The absorption at 589 nm could then be much stronger."]}, "run_times": {"this_property": ["HSE06 single point with band energies (12 atoms, 48 k-points, bands at 1 k-point): 20 s on 16 vCPUs (Intel Xeon).", "r²SCAN+rVV10 single point with independent-particle optics (12 atoms, 96 k-points, 156 bands, k·p interpolation between the k-points): 85 s on 4 vCPUs (AMD EPYC).", "r²SCAN+rVV10 single point with independent-particle optics (12 atoms, 96 k-points, 1 k-point for the optics, 40 empty bands): 35 s on 4 vCPUs (AMD EPYC).", "Together these used 13 vCPU-minutes."]}}